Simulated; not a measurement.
{"formula": "KScS2", "space_group": "R-3m", "property": "lattice thermal conductivity", "of": {"temperature_K": 600}, "method": {"name": "the phonons' Boltzmann equation with three-phonon, four-phonon and isotope scattering, and wave-like tunnelling between branches, on forces from r²SCAN", "program": "The DFT code, phono3py 4.13 and FourPhonon 1.3, with our own scripts for the force constants", "known_error": "In our test of r²SCAN near 300 K on 44 crystals that are bonded in three dimensions, it lay typically 13% above single crystals' measured values and 50% above polycrystals', and one in ten was off by a factor of 2."}, "notes": ["The conductivity is a mean over directions, for the perfect lattice as it is at 0 K, whether or not that survives to this temperature.", "The force constants were fitted to the forces in 108 randomly displaced supercells, with Born charges found by perturbation theory with r²SCAN.", "The strongest bonds set the cubic forces' share, which says little of a loosely held atom.", "The carriers' medians are weighted by the heat that each mode carries, and that of the free path needn't be the product of the other two. These medians follow whichever modes still carry the heat, so more scattering can raise them.", "Branches are counted from the lowest at each wavevector.", "The phonons' mesh has 3,969 wavevectors, and a listed mode's share of the heat is that of all its equivalent wavevectors together. The modes nearest Γ also stand for the longer waves that the mesh misses, so their shares, and those of the lowest frequencies, depend on the mesh. The four-phonon rates are sampled at random, so the lifetime and share of a mode that is scattered mostly that way can be far off.", "Tunnelling between branches is in the conductivity, and is left out of the shares of the heat and of the medians.", "Wavevectors q are in the reciprocal axes of the conventional cell.", "The remaining notes are on the crystal's structure and ground state.", "The gap in r²SCAN is typically 20 to 30% too narrow, by our tests."], "structure": {"cell": {"a": 3.827, "c": 21.758}, "sites": [["K", "3a", 0, 0, 0], ["Sc", "3b", 0, 0, 0.5], ["S", "6c", 0, 0, 0.231]], "relaxed_in": "r²SCAN", "starting_structure": "a measured one from the Crystallography Open Database"}, "values": {"conductivity_W_per_m_K": 2.9, "conductivity_by_axis_W_per_m_K": {"a": 3.3, "b": 3.3, "c": 2.0}, "isotopically_pure_conductivity_W_per_m_K": 2.9, "conductivity_in_100_nm_grains_W_per_m_K": 2.5, "conductivity_by_axis_within_one_100_nm_grain_W_per_m_K": {"a": 2.9, "b": 2.9, "c": 1.6}, "frequency_below_which_heat_is_carried_in_100_nm_grains_cm-1": {"50%": 106, "90%": 245}, "percent_of_heat_by_the_lowest_three_branches_in_100_nm_grains": 63, "lattice_thermal_diffusivity_mm2_per_s": 1.6, "isochoric_heat_capacity_MJ_per_m3_K": 1.76, "heat_carriers": {"median_free_path_nm": 5.9, "median_speed_km_per_s": 2.9, "median_lifetime_ps": 2.1, "percent_of_heat_capacity_that_carries_half_the_heat": 4.5}, "frequency_below_which_heat_is_carried_cm-1": {"50%": 94, "90%": 232}, "percent_of_heat_by_frequency_cm-1": {"0 to 50": 24, "50 to 100": 29, "100 to 150": 23, "150 to 200": 13, "200 to 250": 3, "250 to 300": 6, "over 300": 3}, "percent_of_heat_by_branch": {"1": 25, "2": 24, "3": 19, "4": 5, "5": 11, "6": 5, "7 to 12": 11}, "modes_that_carry_the_most_heat": [{"branch": 3, "at": "q = (1/21, 0, 0)", "equivalent_wavevectors": 6, "frequency_cm-1": 31, "speed_km_per_s": 6.4, "lifetime_ps": 16, "percent_of_heat": 3.0}, {"branch": 2, "at": "q = (1/21, 0, 1/3)", "equivalent_wavevectors": 6, "frequency_cm-1": 26, "speed_km_per_s": 3.7, "lifetime_ps": 39, "percent_of_heat": 2.2}, {"branch": 1, "at": "q = (0, 1/21, 1/3)", "equivalent_wavevectors": 6, "frequency_cm-1": 26, "speed_km_per_s": 3.8, "lifetime_ps": 36, "percent_of_heat": 2.1}, {"branch": 3, "at": "q = (0, 0, 1/3)", "equivalent_wavevectors": 2, "frequency_cm-1": 31, "speed_km_per_s": 5.9, "lifetime_ps": 31, "percent_of_heat": 2.0}, {"branch": 2, "at": "q = (1/21, 0, 0)", "equivalent_wavevectors": 6, "frequency_cm-1": 18, "speed_km_per_s": 3.9, "lifetime_ps": 27, "percent_of_heat": 1.8}, {"branch": 3, "at": "q = (0, 1/21, 1/3)", "equivalent_wavevectors": 6, "frequency_cm-1": 40, "speed_km_per_s": 5.7, "lifetime_ps": 8.2, "percent_of_heat": 1.1}, {"branch": 1, "at": "q = (1/21, 0, 1/3)", "equivalent_wavevectors": 6, "frequency_cm-1": 22, "speed_km_per_s": 3.0, "lifetime_ps": 26, "percent_of_heat": 1.0}, {"branch": 1, "at": "q = (1/21, 0, 0)", "equivalent_wavevectors": 6, "frequency_cm-1": 17, "speed_km_per_s": 3.6, "lifetime_ps": 15, "percent_of_heat": 0.9}], "heat_capacity_weighted_anharmonic_linewidth_percent_of_frequency": 3.4, "cubic_forces_at_classical_thermal_displacements_percent_of_harmonic": 27, "four_phonon_percent_of_heat_carrying_phonons_scattering": 16, "tunnelling_percent_of_conductivity": 7}, "ground_state": {"method": "r²SCAN", "program": "dft", "energy_above_hull_meV_per_atom": 0, "magnetic_order": "none"}, "notes_on_the_results": {"notes": ["The conductivity would be 21% higher without four-phonon scattering, and 3% lower in the relaxation-time approximation.", "Our own correction for the longest sound waves, which phono3py's mesh samples poorly, gives 6% of the conductivity.", "The grains' walls are taken to scatter every phonon. The conductivity in grains includes 0.20 W/(m K) of tunnelling, which was calculated again with the walls' scattering added to the modes' widths. The values by axis within one grain include tunnelling.", "Tunnelling isn't calculated again for the mean values without four-phonon scattering and with one isotope of each element, but is held at 0.20 W/(m K).", "By the fitted force constants, the lowest optical mode at Γ is 119 cm⁻¹, moving the atoms mostly perpendicular to c, with 71% of its kinetic energy on K and 22% on Sc; and the lowest mode of the waves that double the cell, at q = (0, 0, 3/2), is 63 cm⁻¹, moving the atoms mostly perpendicular to c, with 51% of its kinetic energy on S and 49% on Sc. A mode can be low because its atoms are heavy, so these shares needn't show which atom is held most loosely.", "A separate calculation of its harmonic spectrum, by frozen waves, found no imaginary mode at its own wavevectors."]}, "run_times": {"this_property": ["Drawing of randomly displaced supercells: 1 s on 4 vCPUs (Intel Xeon).", "r²SCAN single point, 26 runs (32 atoms): from 8 s (12 k-points) to 18 s (24 k-points) on 16 vCPUs (AMD EPYC), summing to 4.7 min.", "r²SCAN single point, 86 runs: from 10 s (16 atoms, 18 k-points) to 27 s (24 atoms, 18 k-points) on 4 vCPUs (AMD EPYC), summing to 23 min.", "r²SCAN DFPT permittivity and Born charges with their ground state (4 atoms, 196 k-points, further k-points of its own for the field's response): 28 s on 4 vCPUs (Intel Xeon).", "phono3py and FourPhonon, phonon Boltzmann transport with three-phonon scattering and randomly sampled four-phonon processes, after a fit of force constants to given forces (4 atoms, 3,969 three-phonon q-points): 3.6 min on 16 vCPUs (AMD EPYC).", "Together these used 3.8 vCPU-hours."]}}